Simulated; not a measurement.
{"material": "amorphous Ge₉Se₈₃S₈", "nominal_atomic_percent": {"Ge": 9.0, "S": 8.0, "Se": 83.0}, "how_its_cells_were_made": "A learned potential (a NEP) cooled 6 melts of about 100 atoms (starting temperature 1200 K) at 0.7 K/ps, under 0.3 GPa, and another, PET-MAD, annealed them. VASP, in r²SCAN+rVV10 without spin, then relaxed each glass's atoms and volume at 0 K. The melts were cooled under a load, which was chosen to bring six trial glasses near their measured densities. So fast a quench leaves more disorder than a real glass has, and the composition may really crystallise or unmix.", "cell": "Number 2 of 6. One cell's values scatter about the glass's.", "atoms_in_the_cell": {"Ge": 9, "S": 8, "Se": 83}, "structure": {"method": "A learned potential's quench, last relaxed in r²SCAN+rVV10 by our DFT code.", "cubic_cell_side_angstrom": 14.627, "positions_angstrom": {"Ge": [[2.16, 6.94, 0.93], [11.4, 13.87, 6.35], [3.47, 4.07, 13.9], [5.58, 11.47, 14.4], [8.25, 5.8, 2.58], [7.12, 8.7, 1.14], [12.42, 2.57, 0.77], [9.51, 3.31, 0.14], [12.35, 11.74, 8.23]], "S": [[10.55, 11.87, 6.89], [6.28, 10.68, 1.76], [10.54, 2.75, 2.05], [3.23, 8.88, 1.3], [5.32, 3.95, 12.61], [0.28, 3.54, 5.49], [2.57, 5.29, 2.42], [3.11, 12.62, 2.19]], "Se": [[14.2, 14.34, 11.56], [4.25, 4.18, 1.52], [13.41, 5.71, 0.46], [9.75, 9.75, 9.8], [8.56, 3.52, 9.75], [13.22, 13.91, 7.89], [11.46, 3.5, 13.41], [6.54, 1.65, 0.9], [2.1, 2.16, 13.41], [6.43, 3.65, 8.83], [3.56, 8.6, 8.43], [2.82, 0.3, 5.89], [5.24, 1.85, 11.89], [1.06, 13.19, 1.94], [14.33, 3.73, 1.49], [1.92, 9.24, 11.29], [3.25, 5.23, 9.88], [6.32, 7.18, 2.77], [2.98, 2.18, 7.28], [5.66, 14.5, 9.22], [5.16, 12.79, 7.7], [5.54, 10.01, 5.69], [12.29, 10.46, 3.03], [10.92, 8.76, 6.03], [10.54, 6.33, 11.36], [0.24, 5.79, 5.46], [10.76, 14.51, 0.14], [8.3, 4.03, 4.17], [10.65, 7.62, 9.39], [12.16, 3.67, 8.18], [14.53, 7.45, 1.53], [6.82, 8.41, 13.42], [4.84, 9.66, 13.04], [14.25, 9.02, 10.86], [10.84, 12.3, 3.2], [8.48, 5.23, 11.44], [5.66, 13.7, 5.61], [2.91, 12.78, 11.25], [7.47, 11.93, 11.22], [8.13, 1.62, 13.79], [0.7, 2.77, 7.5], [9.48, 8.51, 0.86], [1.12, 6.07, 9.34], [6.82, 14.27, 2.0], [14.15, 5.42, 10.87], [2.99, 1.85, 11.24], [7.8, 13.87, 10.0], [0.94, 9.61, 4.05], [10.34, 11.15, 13.75], [10.84, 13.26, 12.81], [12.4, 10.06, 13.9], [1.01, 13.31, 9.98], [12.79, 6.07, 4.44], [6.17, 4.19, 5.15], [12.21, 13.97, 4.11], [11.17, 6.39, 6.1], [14.06, 2.0, 11.14], [7.52, 10.07, 6.88], [7.89, 12.93, 5.0], [4.42, 8.03, 6.31], [1.31, 11.17, 7.27], [4.12, 13.28, 0.28], [13.48, 11.06, 1.1], [8.01, 5.1, 0.32], [0.93, 0.92, 2.83], [13.73, 7.32, 12.34], [10.1, 7.32, 2.78], [3.01, 1.22, 3.69], [13.06, 0.3, 0.58], [11.83, 2.42, 6.16], [1.17, 11.75, 4.97], [4.62, 7.22, 9.98], [6.33, 5.34, 7.19], [3.08, 8.81, 3.51], [11.95, 2.31, 10.04], [9.94, 1.1, 6.67], [2.08, 11.13, 12.7], [8.78, 8.95, 5.11], [7.36, 12.74, 13.46], [2.54, 6.18, 13.36], [11.53, 11.15, 10.41], [13.94, 10.02, 7.6], [8.39, 0.2, 3.76]]}}, "density": {"method": "The volume that VASP's r²SCAN+rVV10 gave after the learned potential's quench.", "known_error": "It was about 4% under the measured density in 32 chalcogenide glasses and films.", "g_per_cm3": 3.96}, "thermal_conductivity": {"method": "Calculated by the harmonic theory of Allen and Feldman, in r²SCAN+rVV10 without spin, by our plane-wave PAW DFT code. That relaxed the cell's atoms again at its volume, to 0.003 eV/Å, and found its force constants by perturbation theory, at 300 eV and Γ. They were interpolated to 4×4×4 wavevectors, with the long-ranged forces of the Born charges. A mode's diffusivity sums its couplings to the others by the heat flux, and we gave that sum's delta function a Gaussian's standard deviation of 0.37 meV, which is four spacings of the lower half of the modes. The modes have Bose–Einstein statistics, and the structure is frozen at every temperature. Anharmonicity, the long free paths of sound waves, any electrons' heat and a film's interfaces are left out.", "known_error": "It usually reads low, and it failed its check on changes. For about 35 chalcogenide glasses and films at room temperature, it gave a median of about 0.75 of the measured value, and 0.6 to 1.15 for eight in ten. Most bulk selenides read about 0.7, as did Ge₂Sb₂Te₅, the best-measured film, while one laboratory's films and two Te-rich glasses mostly read high. It followed the changes among bulk Ge–Ga–Se glasses, but among like tellurides it did worse than assuming none. Other temperatures are unchecked, and many such glasses soften or crystallise below 600 K.", "cautions": ["Some of these results are doubtful; see the notes after them."], "at_300_k_w_per_m_k": 0.121, "along_x_y_and_z_at_300_k_w_per_m_k": [0.11, 0.129, 0.123], "by_temperature_w_per_m_k": {"100 K": 0.112, "150 K": 0.117, "200 K": 0.119, "250 K": 0.12, "300 K": 0.121, "400 K": 0.121, "500 K": 0.121, "600 K": 0.122}, "notes_on_the_results": {"cautions": ["In this cell, some interpolated modes away from Γ are imaginary, and are left out."]}}, "dielectric_response": {"method": "Perturbation theory in r²SCAN+rVV10 by our DFT code, on one shifted k-point, with the ions' part from the harmonic modes at Γ. One soft mode can dominate that part in a cell.", "known_error": "These weren't checked against measurements, and defect levels in a quenched cell's gap can inflate them. In 99 chalcogenide cells the electronic constant was a median 6% above that of a method in VASP, and the static one 9%.", "electronic_dielectric_constant": 6.42, "static_dielectric_constant": 7.52, "mean_born_charges_e": {"Ge": 2.37, "S": -0.89, "Se": -0.17}}, "run_times": ["r²SCAN+rVV10 relaxation, perturbation theory with a field and Allen–Feldman sums in our DFT code (100 atoms): 1,322 s on 16 vCPUs (AMD EPYC)."]}